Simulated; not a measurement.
{"formula": "Fe9Co7", "space_group": "Pm-3m", "property": "phonon-limited electrical resistivity", "method": {"name": "Harmonic phonons and their coupling to each spin's electrons by linear response in PBEsol, without spin–orbit coupling, and then the Boltzmann equation with the spins held in the ground state's order, whose result our own script scales to the converged plasma energies", "program": "dft", "known_error": "It leaves out magnons and disorder of the spins, and in our tests it gave 0.24 to 0.79 times the measured resistivities of seven magnets that are ordered at 300 K, and Fe's current a polarisation of 21%, against 77% measured in a film (arXiv:2412.20531)."}, "notes": ["Its metals are perfectly ordered here, and a real alloy of them may not be. The resistivity is the ordered model's. Scattering by disorder is left out, and can far outweigh the phonons', so the disordered alloy's may be many times higher.", "The mesh of phonons stands for a supercell 11 Å wide.", "The current is shared between the spins by Ziman's formula, as if only phonons scattered, and no collision flipped a spin.", "Magnons and disorder of the spins are left out. They add to the resistivity and mix the two spins' currents, the more so the nearer the ordering temperature is, which isn't calculated here.", "A magnet's phonons are interpolated plainly, with no correction from the mesh for the Fermi surface, which can put λ a fifth or more off.", "These numbers are for spins that are held in order, which can itself make directions differ. If the real crystal orders only below 300 K, or not at all, then at 300 K its current isn't polarised, and any disordered moments may scatter more than the phonons do.", "It's in PBEsol since we don't run r²SCAN's linear response on magnets.", "The remaining notes are on the crystal's structure and ground state.", "r²SCAN can give a metal moments that are too large, or that the real one lacks, and can choose the wrong order."], "caution": "Some of these results are doubtful; see the notes after them.", "structure": {"cell": {"a": 5.677}, "sites": [["Fe", "1a", 0, 0, 0], ["Fe", "8g", 0.2504, 0.2504, 0.2504], ["Co", "1b", 0.5, 0.5, 0.5], ["Co", "3c", 0, 0.5, 0.5], ["Co", "3d", 0.5, 0, 0]], "relaxed_in": "r²SCAN", "starting_structure": "a calculated one from the Materials Project"}, "values": {"resistivity_300K_microohm_cm": 2.4, "current_weighted_mean_free_path_300K_nm": 59, "currents_spin_polarisation_towards_the_majority_percent": 93, "carriers_by_spin": {"majority": {"plasma_energy_eV": 5.3, "states_at_fermi_level_per_eV_per_atom": 0.15, "electron_phonon_coupling_lambda": 0.072, "transport_electron_phonon_coupling": 0.067}, "minority": {"plasma_energy_eV": 2.5, "states_at_fermi_level_per_eV_per_atom": 0.42, "electron_phonon_coupling_lambda": 0.38, "transport_electron_phonon_coupling": 0.41}}}, "ground_state": {"method": "r²SCAN", "program": "dft", "energy_above_hull_meV_per_atom": 0, "magnetic_order": "ferromagnetic"}, "notes_on_the_results": {"notes": ["The values aren't for the structure given, but for the one to which it relaxes again in PBEsol, where its volume is 3.9% smaller. The moments within its atoms' spheres are 10% below the ground state's, and its net moment is 36.05 μB per formula unit, against the ground state's 38.55.", "Any mean free path isn't scaled to the converged plasma energies, and its convergence wasn't checked. With an eighth of the points on the mesh for the Fermi surface, the resistivity differs by 14%. For any spin that carries much of the current, the full mesh's density of states is within 3% of the converged one. The phonons' own mesh wasn't refined."]}, "run_times": {"this_property": ["PBEsol single point, 2 runs (16 atoms, spin-polarised): 11 s (54 k-points) and 22 s (500 k-points) on 4 vCPUs (Intel Xeon).", "PBEsol relaxation (16 atoms, 256 k-points, spin-polarised, 5 steps): 17 s on 4 vCPUs (AMD EPYC 9R45).", "PBEsol DFPT electron–phonon coupling with its ground state and Boltzmann resistivity (16 atoms, 6×6×6 k-mesh, 2×2×2 q-mesh, 16×16×16 fine k- and q-mesh, spin-polarised): 76 min on 60 vCPUs (Intel Xeon).", "Together these used 77 vCPU-hours."]}}